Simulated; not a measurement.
{"formula": "CuAu5Zn6", "space_group": "Immm", "property": "relaxed structure and formation energy", "method": {"name": "r²SCAN", "program": "dft", "known_error": "On alloys and other crystals with few anions or none in our tests, it missed measured formation enthalpies by 0.05 eV per atom and volumes by 1.5% on average. Its competing phases and elements may have used any of our builds. Put on one zero, their energies agreed within 0.13 meV per atom in nine of ten, but about one magnetic run in fifty ended in another state."}, "notes": ["A learned potential took the relaxation's first steps, and DFT finished it. No distortion of lower symmetry was looked for, except any that an order of spins or orbitals brings, so the crystal may be unstable against one.", "The values with spin–orbit coupling rest on a further run, with no atom moved. All the others leave it out.", "The hull is built from a list of measured and predicted phases of these elements, in the same method. Most of those were relaxed by a learned potential and then loosely by DFT, which in a few left the potential's cell as it was.", "In our tests the cohesive energies of 22 transition metals missed by 0.4 eV per atom on average, and a compound carries its elements' errors in proportion.", "The states at the Fermi level are averaged over about 0.1 eV.", "A label such as Au1 counts that element's sites, in the structure's order.", "The formation energy is relative to fcc Cu, fcc Au and hcp Zn.", "Our list of phases has no other structure of this formula, so none was compared."], "values": {"formation_energy_eV_per_atom": -0.193, "energy_above_hull_meV_per_atom": 19, "cohesive_energy_eV_per_atom": 2.68, "band_gap_eV": 0.0, "states_at_fermi_level_per_eV_per_atom": 0.23, "unenhanced_sommerfeld_coefficient_mJ_per_K2_per_mol_of_atoms": 0.53, "density_g_per_cm3": 13.16, "volume_Å3_per_atom": 15.15, "magnetic_order": "none", "formation_energy_with_spin_orbit_eV_per_atom": -0.201, "band_gap_with_spin_orbit_eV": 0.0, "states_at_fermi_level_with_spin_orbit_per_eV_per_atom": 0.23, "dimensions_of_bonding": 3, "is_polar": false, "nearest_neighbours_Å": {"Au–Zn": 2.64, "Cu–Zn": 2.64}, "neighbours": {"Cu": "8 Zn (4 at 2.64 and 4 at 2.68 Å) and 4 Au at 3.02 Å", "Au1": "8 Zn (4 at 2.67 and 4 at 2.72 Å) and 4 Au at 3.09 Å", "Au2": "8 Zn (2 at 2.70, 4 at 2.72 and 2 at 2.76 Å) and 4 Au (2 at 3.06 and 2 at 3.09 Å)", "Au3": "8 Zn (2 at 2.64, 4 at 2.68 and 2 at 2.81 Å), 2 Cu at 3.02 Å and 2 Au at 3.06 Å", "Zn1": "6 Au (2 at 2.64, 2 at 2.72 and 2 at 2.76 Å), 2 Cu at 2.68 Å and 4 Zn at 3.01 Å", "Zn2": "1 Cu at 2.64 Å, 7 Au at 2.67 to 2.81 Å and 5 Zn (2 at 3.01, 2 at 3.15 and 1 at 3.19 Å)"}, "lowest_mixture_of_other_formulas": [{"formula": "AuZn", "space_group": "P2_13", "share_of_atoms": 0.667, "formation_energy_eV_per_atom": -0.232, "structure_is_by_analogy": true}, {"formula": "CuAuZn2", "space_group": "I-4m2", "share_of_atoms": 0.333, "formation_energy_eV_per_atom": -0.172, "structure_is_from": "Alexandria"}], "energy_above_that_mixture_meV_per_atom": 19}, "structure": {"cell": {"a": 4.317, "b": 6.487, "c": 12.985}, "sites": [["Cu", "2a", 0, 0, 0], ["Au", "2d", 0.5, 0, 0.5], ["Au", "4i", 0, 0, 0.33], ["Au", "4j", 0.5, 0, 0.1628], ["Zn", "4h", 0, 0.2558, 0.5], ["Zn", "8l", 0, 0.2456, 0.1619]], "relaxed_in": "r²SCAN", "before_relaxation": {"source": "a calculated one from the Alexandria database", "space_group": "Immm", "cell": {"a": 4.444, "b": 6.4, "c": 13.345}, "sites": [["Cu", "2a", 0, 0, 0], ["Au", "2d", 0.5, 0, 0.5], ["Au", "4i", 0, 0, 0.3313], ["Au", "4j", 0.5, 0, 0.1645], ["Zn", "4h", 0, 0.2574, 0.5], ["Zn", "8l", 0, 0.2454, 0.1621]]}}, "notes_on_the_results": {"notes": ["The AuZn in the mixture lies 10 meV per atom below a measured form, which is in space group Pm-3m (COD 1510322).", "The CuAuZn₂ in the mixture lies 15 meV per atom below a measured form, which is in space group Fm-3m (COD 1510118).", "The relaxed crystal is itself among the listed phases, one from Alexandria.", "No lower state came from starting with parallel spins."]}, "run_times": {"relaxation_and_ground_state": ["The learned potential PET-MAD, first guess at the structure, which DFT may not use (12 atoms): 12 s on 4 vCPUs (AMD EPYC).", "r²SCAN single point, 5 runs (12 atoms): from 11 s (48 k-points, spin-polarised) to 27 s (480 k-points) on 4 vCPUs (AMD EPYC), summing to 90 s.", "r²SCAN relaxation, 2 runs (12 atoms): 18 s (192 k-points, 10 steps) and 24 s (480 k-points, 7 steps) on 16 vCPUs (AMD EPYC).", "r²SCAN single point with band energies (12 atoms, 243 k-points, bands at 220 k-points): 19 s on 16 vCPUs (AMD EPYC).", "r²SCAN single point with density of states (12 atoms, 135 k-points, 1,080-point k-mesh for the density of states): 14 s on 16 vCPUs (AMD EPYC).", "r²SCAN+SOC single point with density of states (12 atoms, 135 k-points, 1,080-point k-mesh for the density of states): 46 s on 16 vCPUs (AMD EPYC).", "Together these used 39 vCPU-minutes."]}}